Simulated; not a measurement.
{"formula": "CaIrGaAl", "space_group": "C2/m", "property": "orbital make-up of the electronic states", "method": {"name": "r²SCAN, with Löwdin's projections of the states", "program": "our DFT code", "known_error": "In our tests on 61 crystals, our DFT code and VASP agreed within 0.05 eV on a centre and 1 point on a share nine times in ten, but another choice of orbitals often changes a share by 10 to 60% of itself, and typically moves a centre by 0.1 eV, or by 0.3 for an early metal's d and 0.7 for a metal's p."}, "notes": ["Our DFT code projects the states on free atoms' orbitals, made orthogonal by Löwdin's method, and our own script averages over energy, so counts and shares are approximate.", "A shell's centre is the mean energy of the middle 80% of its filled states, over all its element's atoms, and its marks are the means around their 10% and 90% points. Its count includes its share of the bonds, so a formally empty shell has one too.", "Energies are from the Fermi level, and states are counted down to −12 eV, or −17 for Ga 4s, Ga 4p and Al 3p. A shell may have gaps between its marks, so its centre is a mean and needn't be a level. Weight in a distant band can pull a mark far out, and the centre too.", "Densities of states are of both spins, and are converged to about 5%, except beside narrow peaks and in dips. Those at the Fermi level are averaged over about 0.1 eV, so beside a steep edge they take in its tail.", "The rest of the states lies in shells that aren't named, such as most elements' outer s, or in no orbital, as between the atoms. Most metals' empty p shells aren't projected on, so their neighbours' counts and shares take in part of that weight.", "The empty d shell of Ca is projected on for the shares, and not for the counts.", "The d shell of Ca is wide enough to take in part of the neighbours' states, so its weight at the Fermi level can be too high.", "These states are calculated without spin–orbit coupling, which would split Ir 5d."], "values": {"filled_shells": {"Ir 5d": {"electrons_per_atom": 8.3, "centre_eV": -2.78, "lower_mark_eV": -4.6, "upper_mark_eV": -1.3}, "Ga 4s": {"electrons_per_atom": 1.3, "centre_eV": -6.5, "lower_mark_eV": -9.1, "upper_mark_eV": -1.9}, "Ga 4p": {"electrons_per_atom": 2.4, "centre_eV": -3.0, "lower_mark_eV": -6.9, "upper_mark_eV": -0.4}, "Al 3p": {"electrons_per_atom": 2.3, "centre_eV": -3.13, "lower_mark_eV": -6.9, "upper_mark_eV": -0.5}}, "states_at_the_fermi_level_per_eV_per_atom": 0.47, "mean_states_per_eV_per_atom_in_ranges_from_the_fermi_level": {"−1.5 to 0 eV": 0.5, "−0.3 to 0 eV": 0.42, "0 to 0.3 eV": 0.48, "0 to 1.5 eV": 0.38}, "shares_at_the_fermi_level_percent": {"Ga 4p": 24, "Al 3p": 23, "Ir 5d": 23, "Ca 3d": 17, "Ga 4s": 3, "the rest": 11}, "states_at_the_fermi_level_per_eV_per_atom_of_its_element": {"Ca 3d": 0.32, "Ir 5d": 0.42, "Ga 4s": 0.048, "Ga 4p": 0.44, "Al 3p": 0.43}}, "structure": {"cell": {"a": 10.598, "b": 4.167, "c": 7.135, "beta": 90.69}, "sites": [["Ca", "4i", 0.0593, 0, 0.256], ["Ir", "4i", 0.2157, 0, 0.7489], ["Ga", "4i", 0.3406, 0, 0.4447], ["Al", "4i", 0.3264, 0, 0.0605]], "relaxed_in": "r²SCAN", "starting_structure": "a calculated one from the Open Quantum Materials Database"}, "ground_state": {"method": "r²SCAN", "program": "our DFT code", "energy_above_hull_meV_per_atom": 64, "magnetic_order": "none"}, "notes_on_the_results": {"notes": ["Within 1.5 eV of the Fermi level the density of states, per eV and atom and averaged over about 0.1 eV, is highest (0.63) at −0.55 eV. It stays above half of that from −1.58 to +1.18 eV, which reaches beyond those 1.5 eV. Within 1.5 eV of the Fermi level it is lowest (0.24) at the upper end of that range."]}, "run_times": {"this_property": ["Our DFT code, r²SCAN single point with density of states, 2 runs (8 atoms, 405 k-points, 2,601-point k-mesh for the density of states): 30 to 33 s each on 16 vCPUs (AMD EPYC).", "Of these, the runs added for the analysis of the shells (methods run: r²SCAN) used 8.0 vCPU-minutes.", "Of these, the runs added for the analysis of the Fermi level (methods run: r²SCAN) used 8.8 vCPU-minutes.", "A calculation may also rest on runs that weren't added for it."]}}